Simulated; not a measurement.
{"formula": "Rb3CrBr6", "space_group": "R-3c", "property": "magnetic ground state among collinear orders", "method": {"name": "r²SCAN+U+rVV10 (U = 1 eV on Cr)", "program": "dft", "known_error": "On oxides and halides with a U in our tests, it told rightly whether a magnet has a net moment or is an antiferromagnet in 158 of 184, missed measured ordered moments by 0.3 μB on average, and gave an order to 10 of 11 that really have none. Its competing phases and elements may have used any of our builds. Put on one zero, their energies agreed within 0.13 meV per atom in nine of ten, but about one magnetic run in fifty ended in another state."}, "notes": ["The moments are spins alone, and a site's is that within a sphere whose radius is about 0.4 of its atom's shortest bond.", "In our tests on five chlorides and bromides, the gap in r²SCAN with a U was up to 1.5 eV too narrow."], "caution": "Some of these results are doubtful; see the notes after them.", "values": {"magnetic_order": "ferromagnetic", "kind_of_order_is_decided_in_this_method": false, "net_moment_μB_per_formula_unit": 3.0, "magnetisation_T": 0.1, "site_moments_μB": {"Cr": 2.93}, "list_of_orders": [{"order": "parallel spins", "energy_meV_per_magnetic_atom": 0}, {"order": "spins opposed in all of the Cr–Cr pairs at 7.54 Å and 1/3 at 7.74 Å", "energy_meV_per_magnetic_atom": 0.1}, {"order": "spins opposed in half of the Cr–Cr pairs at 7.54 Å and half at 7.74 Å", "energy_meV_per_magnetic_atom": 0.2}, {"order": "spins opposed in all of the Cr–Cr pairs at 7.54 Å and all at 7.74 Å", "energy_meV_per_magnetic_atom": 0.2}]}, "structure": {"cell": {"a": 12.679, "c": 15.073}, "sites": [["Rb", "18e", 0.3671, 0, 0.25], ["Cr", "6b", 0, 0, 0], ["Br", "36f", 0.0214, 0.1716, 0.4008]], "relaxed_in": "r²SCAN+U+rVV10 (U = 1 eV on Cr)", "starting_structure": "a calculated one from the Alexandria database"}, "ground_state": {"method": "r²SCAN+U+rVV10", "program": "dft", "energy_above_hull_meV_per_atom": 18}, "notes_on_the_results": {"notes": ["By their coarse meshes of k-points, the list's energies can be several meV off.", "The magnetic order is undecided, since the lowest states are too close to rank with confidence. One of them has opposed spins and no net moment, and the values are for another. The spins lie 7.5 Å or more apart and hardly couple, so they would be paramagnetic at all but the lowest temperatures.", "This is the lowest state found from nine collinear starts. The list's distances and energies, per Cr, are from rougher runs with fewer k-points, on the structure relaxed from parallel spins. In the rougher runs, an opposed order at +0.4 meV per Cr has a gap in r²SCAN+U+rVV10 that is 0.05 eV wider than parallel spins'. The list leaves out further states, from +0.4 up."]}}